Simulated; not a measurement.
{"formula": "YBiRu2O7", "space_group": "Imma", "property": "altermagnetism and spin splitting", "method": {"name": "r²SCAN", "program": "dft", "known_error": "Its classing of a given order agreed with a second analysis for all 137 antiferromagnets in our tests, so it is as sure as the calculated order and structure."}, "notes": ["These values belong to the calculated collinear order, which may well not be the real one, and another order would have others.", "The values leave out spin–orbit coupling.", "The remaining notes are on the crystal's structure and ground state.", "The ground state's band edges weren't searched for again with spin–orbit coupling, so its gap with that may be too wide. The ground state's two gaps alone don't show whether spin–orbit coupling has inverted the bands.", "The magnetic orders were compared without spin–orbit coupling, which is strong on Ru, and can change which is lowest.", "r²SCAN can choose the wrong magnetic order, or give one to a crystal that really has none."], "caution": "The crystal's structure or ground state is in some doubt; see the notes after the results.", "structure": {"cell": {"a": 7.214, "b": 7.27, "c": 10.26}, "sites": [["Y", "4a", 0, 0, 0], ["Bi", "4c", 0.25, 0.25, 0.25], ["Ru", "4b", 0, 0, 0.5], ["Ru", "4d", 0.25, 0.25, 0.75], ["O", "4e", 0, 0.25, 0.1168], ["O", "4e", 0, 0.25, 0.4214], ["O", "4e", 0, 0.25, 0.8336], ["O", "16j", 0.2101, 0.0437, 0.6234]], "relaxed_in": "r²SCAN", "starting_structure": "a calculated one from the Materials Project"}, "values": {"is_altermagnet": false, "largest_spin_moment_within_a_sphere_μB": 1.11, "best_other_order_less_best_altermagnet_meV_per_magnetic_atom": -2.2}, "ground_state": {"method": "r²SCAN", "program": "dft", "energy_above_hull_meV_per_atom": 7, "magnetic_order": "antiferromagnetic"}, "notes_on_the_results": {"notes": ["In the calculated order, spins are opposed in all of the Ru2–Ru2 pairs at 3.61 Å and in half of the Ru1–Ru2 pairs at 3.62 Å. An element's sites are numbered as they come in the structure. The real crystal's pattern can be another.", "It isn't an altermagnet, since a translation takes one spin's atoms to the other's, which makes the two spins' bands the same at every k-point. Of the orders that were searched, the best altermagnet lies 2.2 meV per Ru higher. That compares the best order of each sort on the structure and k-points of the search's rougher runs, and so leaves out what each gains by relaxing.", "The remaining notes are on the crystal's structure and ground state.", "One compound that might be among its lowest competing phases, Bi₁₅Ru₁₆O₅₅ (from the Materials Project, space group Cm, with 172 atoms in its primitive cell), went uncalculated, so the energy above the hull may be too low.", "In its magnetic order, a distortion shifts atoms by up to 0.09 Å, which is averaged out in the structure that is given.", "Without a U, the gap in r²SCAN of a compound with moments on an open d shell can be several times too narrow."]}}